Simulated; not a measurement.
{"formula": "NbAgZn6", "space_group": "P4/mmm", "property": "optical response and colour of a metal", "method": {"name": "r²SCAN", "program": "dft", "known_error": "In our tests on 21 metals, its reflectance near 633 nm missed the measured one by 4 percentage points in the median, but by 19 to 28 in copper, TiN and AuAl₂, and in an earlier test by 38 in VN."}, "notes": ["The spectrum is that of independent particles, without local fields or spin–orbit coupling. The free electrons' damping isn't calculated, but taken as 0.1 eV. The transitions between bands are smeared by 0.1 eV, and their lifetimes, which would smooth peaks and dips, are left out.", "A reflectance is a flat surface's at normal incidence, and the colour is that of its mirror reflection in daylight. They and ε are means over polarisations. The film is free-standing and has that mean ε, and the sunlight is AM1.5G. The sphere is far smaller than the wavelength, and a value for a range is a mean over photon energy. The dip is the lowest clear local minimum from 390 to 750 nm, and its place is only rough.", "The lowest plasmon is taken as the first energy at which ε₁ rises through zero with an ε₂ under 2, or under 5 if that zero is sharp. The strongest peak of energy loss can lie far higher. Over 8 eV ε₁ often grazes zero, so the plasmon can be many eV wide, and another zero could have counted. Its energy hasn't been tested against measurement."], "values": {"unscreened_plasma_energy_of_free_electrons_eV": 4.94, "least_unscreened_plasma_energy_over_polarisations_eV": 3.93, "polarisation_of_plasmon_and_onset": "across c", "lowest_plasmon_eV": 13.93, "interband_onset_eV": null, "reflectance_percent": {"450 nm": 52, "550 nm": 52, "633 nm": 50, "650 nm": 50}, "permittivity_at_633_nm": {"ε1": 5.1, "ε2": 22}, "dip_in_reflectance": {"wavelength_nm": 670, "reflectance_percent": 50}, "interband_ε2": {"0.5 eV": 19, "0.75 eV": 25, "1 eV": 26, "1.25 eV": 24, "1.5 eV": 24, "2 eV": 21, "3 eV": 19, "5 eV": 11}, "colour_CIELAB": {"L*": 77, "a*": -2, "b*": -1, "C*": 2}, "sunlight_absorbed_by_an_opaque_piece_percent": 43, "daylight_through_a_10_nm_film_percent": 20, "width_of_hyperbolic_range_eV": 0.0, "absorption_of_a_small_sphere_in_water_um2_per_um3": {"400 to 700 nm": 12, "700 to 1350 nm": 5.8}, "mean_interband_ε2_from_800_to_2500_nm": 24}, "structure": {"cell": {"a": 4.069, "c": 7.189}, "sites": [["Nb", "1a", 0, 0, 0], ["Ag", "1b", 0, 0, 0.5], ["Zn", "1c", 0.5, 0.5, 0], ["Zn", "1d", 0.5, 0.5, 0.5], ["Zn", "4i", 0, 0.5, 0.2526]], "relaxed_in": "r²SCAN", "starting_structure": "a calculated one from the Alexandria database"}, "ground_state": {"method": "r²SCAN", "program": "dft", "energy_above_hull_meV_per_atom": 65, "magnetic_order": "none"}, "notes_on_the_results": {"notes": ["The free electrons' plasma energy is 4.94 eV (5.4 across c and 3.9 along c). The plasmon is given for light polarised across c, where the crystal conducts best. That polarisation's ε₁ first rises through zero at 1.70 eV, but with an ε₂ of 14 that is too damped to count as a plasmon. The lowest zero that is sharp, or has little loss, is the plasmon at 13.93 eV.", "Up to 8 eV, the mean ε₂ of the transitions between bands has a local peak of 30 at 0.9 eV. For light polarised across c, the ε₂ of the transitions between bands is already over 1 at 0.3 eV, the lowest energy that is looked at, so no onset is given. A clear window, in which it stays under 1 just above the plasmon, is looked for only where the plasmon lies under 5 eV.", "At 633 nm, by axis, ε is 4.4 + 16i across c and 6.6 + 33i along c. Depending on the polarisation, it reflects 46% across c and 59% along c, a contrast of 12 points by the unrounded values.", "The absorption of a small sphere of it in water has no strong, clear peak between 0.5 and 5 eV, but rises to 45 μm² per μm³ by 5 eV. The sphere's plasmon needs ε₁ near −3.5 and a small ε₂.", "From 2.60 eV to 3.91 eV, ε₁ is negative for one polarisation and positive for another, and that is the widest of several such stretches. But to count as hyperbolic it has to be larger in size than ε₂ in both, and no such range is 0.05 eV wide. Within that stretch it comes nearest at 3.25 eV, where ε is 4.4 + 15i across c and −8.8 + 20i along c."]}, "run_times": {"this_property": ["r²SCAN single point with independent-particle optics (8 atoms, 486 k-points, 96 bands, k·p interpolation between the k-points): 48 s on 4 vCPUs (Intel Xeon)."]}}